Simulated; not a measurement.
{"formula": "Sr2CuO2Br", "space_group": "R-3m", "property": "point defect", "of": {"defect": "Cu vacancy"}, "method": {"name": "HSE06 supercell at one k-point, with the atoms held where r²SCAN left them after a search in PBEsol, and corrected for its size", "program": "VASP 6.6.1, with our DFT code for the band gap and the permittivities, and pydefect 0.10.1 for the correction"}, "notes": ["Charges from +1 to −1 were calculated, in a supercell of 48 atoms whose images lie 10.7 Å apart. There, at one mean-value k-point, away from Γ, VASP relaxed eight defect structures with PBEsol, and then, with r²SCAN, the best at each charge that the defect held. A relaxation stops, often at its first step in the second functional, once it is predicted to gain under 4 meV more in the first or 8 meV in the second, and that gain is counted. One that runs out of steps may have up to 50 meV left. The size correction (after Kumagai and Oba) uses a static permittivity of 7.4.", "The remaining notes are on the crystal's structure and ground state.", "r²SCAN puts Cu's and Ag's filled d levels too high, so such a compound's gap is typically 0.8 to 1.5 eV too narrow, and can close."], "caution": "Some of these results are doubtful; see the notes after them.", "structure": {"cell": {"a": 4.043, "c": 28.322}, "sites": [["Sr", "6c", 0, 0, 0.2475], ["Cu", "3a", 0, 0, 0], ["O", "6c", 0, 0, 0.0633], ["Br", "3b", 0, 0, 0.5]], "relaxed_in": "r²SCAN", "starting_structure": "a measured one from the Crystallography Open Database"}, "values": {"stable_charges": null, "transition_levels": null}, "ground_state": {"method": "r²SCAN", "program": "our DFT code", "energy_above_hull_meV_per_atom": 0, "magnetic_order": "none"}, "notes_on_the_results": {"notes": ["VASP then ran HSE06 on four of the defect's structures and on the perfect cell, with the atoms held. Those are the states that were stable in r²SCAN or might become so, and the hybrid hasn't tested any other charge. The valence-band top is the perfect cell's highest level, moved by r²SCAN's step from its k-point to the true top, and the gap of 4.2 eV is HSE06's by our DFT code.", "Its levels in HSE06 aren't settled, since not every run finished soundly.", "Counting from the valence-band top, the study from r²SCAN's energies, in the same gap, has (0/−1) at 1.25 eV.", "These further numbers aren't settled. By HSE06's own states, at +1, 0 and −1, (+1/0) lies 0.64 eV above the valence-band top, and (0/−1) lies 0.64 eV above the valence-band top."], "on_the_method": {"known_error": "This sort of defect wasn't checked systematically, but donors' levels deeper than 0.1 eV were 0.3 eV from measured ones on average, and anion vacancies' 0.5 eV."}}, "run_times": {"this_property": ["Our DFT code, r²SCAN single point (6 atoms, 100 k-points): 4 s on 4 vCPUs (AMD EPYC).", "Our DFT code, HSE06 single point with band energies (6 atoms, 100 k-points, bands at 1 k-point): 21 s on 16 vCPUs (AMD EPYC).", "Our DFT code, r²SCAN single point with band energies (6 atoms, 144 k-points, bands at 4 k-points): 4 s on 4 vCPUs (AMD EPYC).", "Our DFT code, r²SCAN DFPT Γ-point phonons, permittivity and Born charges with their ground state (6 atoms, 121 k-points, further k-points of its own for the field's response): 15 s on 16 vCPUs (AMD EPYC).", "pydefect, finite-size charge corrections, 15 runs: 2 to 3 s each on 4 vCPUs, summing to 35 s.", "Its runs, timed or not, include those on the perfect crystal, and the semilocal search for the defect's structures."]}}